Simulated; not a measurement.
{"material": "amorphous Hf₈₅Al₁₅ oxide", "nominal_atomic_percent": {"Al": 5.13, "Hf": 29.06, "O": 65.81}, "how_its_cells_were_made": "The learned potential PET-MAD-S 1.6 cooled 6 melts of about 100 atoms (starting temperature 4300 to 4500 K) at 94 to 280 K/ps, with its pressure corrected to DFT's, to 45% of their starting temperature, and then to 300 K in a few ps. VASP, in r²SCAN+rVV10 without spin, then relaxed each glass's atoms and volume at 0 K. Springs kept the hot anions from pairing. So fast a quench leaves more disorder than a real glass has, and the composition may really crystallise or unmix.", "cell": "Number 6 of 6. One cell's values scatter about the glass's.", "atoms_in_the_cell": {"Al": 4, "Hf": 29, "O": 64}, "structure": {"method": "A learned potential's quench, last relaxed in r²SCAN+rVV10 by our DFT code.", "cubic_cell_side_angstrom": 10.495, "positions_angstrom": {"Al": [[8.7, 8.72, 5.81], [6.53, 4.37, 3.54], [2.19, 1.19, 4.22], [0.42, 6.48, 5.69]], "Hf": [[6.39, 9.76, 7.51], [4.39, 1.64, 9.94], [7.92, 1.69, 1.1], [5.59, 6.87, 6.14], [4.01, 1.33, 6.59], [0.87, 6.93, 9.59], [8.23, 6.87, 2.78], [2.84, 7.89, 4.68], [0.11, 3.52, 2.4], [6.16, 9.68, 4.18], [0.69, 2.98, 6.75], [9.13, 4.07, 9.44], [9.76, 9.22, 1.04], [7.95, 7.25, 9.25], [8.3, 5.13, 6.01], [1.56, 9.81, 6.77], [4.83, 1.82, 2.69], [3.74, 4.22, 7.86], [0.96, 6.68, 2.35], [2.62, 4.42, 0.52], [4.3, 7.33, 9.4], [6.0, 4.63, 0.52], [9.28, 10.2, 8.41], [6.75, 2.54, 7.93], [3.03, 4.38, 4.32], [8.39, 1.55, 4.55], [2.83, 9.68, 1.58], [6.24, 9.19, 0.93], [0.98, 1.27, 10.17]], "O": [[4.12, 3.03, 0.98], [8.28, 10.04, 4.6], [5.69, 0.34, 5.9], [1.16, 8.03, 0.78], [9.49, 0.67, 10.28], [1.35, 2.86, 0.87], [3.45, 10.04, 7.21], [7.88, 0.87, 7.45], [2.86, 0.5, 10.4], [3.95, 6.02, 5.11], [2.23, 4.87, 2.46], [9.99, 8.07, 2.81], [6.89, 8.46, 5.73], [2.65, 7.91, 2.72], [8.22, 8.6, 7.61], [8.56, 7.41, 0.85], [6.77, 8.25, 2.77], [2.49, 3.98, 6.27], [5.83, 0.89, 0.72], [5.18, 3.13, 6.74], [10.03, 9.68, 6.51], [1.85, 1.35, 6.12], [9.26, 7.05, 5.32], [6.54, 1.2, 3.57], [5.3, 8.2, 7.87], [10.4, 4.89, 6.24], [3.06, 2.3, 8.43], [7.48, 5.23, 9.87], [0.85, 10.46, 1.32], [5.42, 0.93, 8.36], [4.67, 8.43, 4.99], [2.87, 0.99, 2.55], [9.29, 3.37, 0.82], [8.03, 10.19, 1.61], [4.81, 3.9, 3.52], [7.61, 2.55, 9.75], [4.25, 5.68, 0.32], [7.65, 3.54, 4.7], [2.44, 7.8, 8.87], [9.69, 5.98, 8.83], [7.26, 6.22, 7.27], [6.82, 5.87, 4.67], [7.26, 9.52, 9.57], [4.62, 5.95, 7.79], [1.5, 6.2, 4.35], [6.59, 3.11, 1.9], [1.48, 7.75, 6.32], [9.82, 5.33, 2.92], [4.25, 8.86, 0.32], [6.19, 7.35, 10.34], [6.9, 5.49, 2.15], [4.84, 9.99, 2.58], [0.79, 5.54, 0.62], [9.78, 2.11, 5.79], [0.8, 0.2, 8.45], [9.87, 8.5, 9.53], [8.27, 3.77, 7.52], [2.28, 5.03, 9.1], [3.82, 1.88, 4.61], [9.29, 1.96, 2.84], [1.37, 2.85, 3.93], [5.28, 3.52, 9.26], [0.17, 2.86, 8.71], [2.06, 9.86, 4.65]]}}, "density": {"method": "The volume that VASP's r²SCAN+rVV10 gave after the learned potential's quench.", "known_error": "It was 4% from the measured density (root mean square) in 45 oxide glasses and dense films.", "g_per_cm3": 9.06}, "thermal_conductivity": {"method": "Calculated by the harmonic theory of Allen and Feldman, in r²SCAN+rVV10 without spin, by our plane-wave PAW DFT code. That relaxed the cell's atoms again at its volume, to 0.003 eV/Å, and found its force constants by perturbation theory, at 500 eV and Γ. They were interpolated to 4×4×4 wavevectors, with the long-ranged forces of the Born charges. A mode's diffusivity sums its couplings to the others by the heat flux, and we gave that sum's delta function a Gaussian's standard deviation of 1.2 meV, which is four spacings of the lower half of the modes. The modes have Bose–Einstein statistics, and the structure is frozen at every temperature. Anharmonicity, the long free paths of sound waves, any electrons' heat and a film's interfaces are left out.", "known_error": "It usually reads low, and it failed its check on films. For about 55 bulk oxide glasses at room temperature, it gave a median 0.8 of the measured value, and 0.65 to 1.1 for eight in ten. About a quarter of those were measured as diffusivities, which we multiplied by our own heat capacities. For 19 oxide and nitride films the median was 0.8 too, but that range was 0.5 to 1.6, and it predicted the changes between one laboratory's films no better than assuming none. In–Zn and In–Ga–Zn oxides read 0.45 to 0.75, and no oxide of Hf or Zr could be checked. Other temperatures are nearly unchecked, and the cold values can be much lower still, as Si₃N₄'s was at 100 K.", "at_300_k_w_per_m_k": 0.871, "along_x_y_and_z_at_300_k_w_per_m_k": [0.886, 0.868, 0.86], "by_temperature_w_per_m_k": {"100 K": 0.412, "150 K": 0.575, "200 K": 0.705, "250 K": 0.801, "300 K": 0.871, "400 K": 0.96, "500 K": 1.01, "600 K": 1.04}}, "dielectric_response": {"method": "Perturbation theory in r²SCAN+rVV10 by our DFT code, on a shifted 2×2×2 mesh, with the ions' part from the harmonic modes at Γ. One soft mode can dominate that part in a cell.", "known_error": "These weren't themselves checked against measurements. In 356 oxide cells both constants were a median 2% above those of a method in VASP, whose static constant erred by about 25% against measured oxides. That one was 1.6 to 1.8 times too high for five of nine films with much La or Zr, and only 0.4 to 0.6 of the four highest measured constants, those of Nb₂O₅, SrTa₂O₆, LaLuO₃ and a bismuth borate.", "electronic_dielectric_constant": 4.29, "static_dielectric_constant": 22.6, "mean_born_charges_e": {"Al": 3.03, "Hf": 4.97, "O": -2.44}}, "notes_on_the_results": {"remarks": ["1 of the 6 melts showed Bragg peaks at first, and ended amorphous only when cooled again, faster."]}, "run_times": ["r²SCAN+rVV10 relaxation, perturbation theory with a field and Allen–Feldman sums in our DFT code (97 atoms): 936 s on 16 vCPUs (AMD EPYC)."]}